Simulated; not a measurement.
{"formula": "NH4K5Zn4Sn5S17", "space_group": "I-4m2", "property": "surface energy and band edges", "of": {"face": "(1 0 0)", "termination": "S, with 2 K at 0.64 Å, Sn at 0.81 Å and ZnS5 at 1.97 Å beneath it as cut"}, "method": {"name": "r²SCAN+rVV10 on a slab, with HSE06 for the band edges that are marked so", "program": "dft", "known_error": "In our tests on ten faces, ionisation energies were on average 0.4 eV off in HSE06 and 0.8 in r²SCAN, and up to 1.1 and 1.7 too low (MgO), and seven faces' affinities 0.3 and 0.4 eV off on average, and up to 0.9 and 1.2; the surface energy is untested."}, "notes": ["The cut isn't flat, but goes round some atoms.", "The cut breaks 9.3 K–S (3.13 to 3.98 Å) and 1.5 Sn–S (2.47 Å) bonds per nm², for the two new faces together.", "The slab is bare and stoichiometric. A learned potential (PET-OMat) chose its cut and starting positions, from which r²SCAN+rVV10 relaxed it, with its middle held. A reconstruction may have been missed.", "The values leave out spin–orbit coupling.", "The remaining notes are on the crystal's structure and ground state.", "The gap in r²SCAN+rVV10 is typically 20 to 30% too narrow, by our tests."], "caution": "Some of these results are doubtful; see the notes after them.", "values": {"surface_energy_J_per_m2": 0.36, "ionisation_energy_eV": 5.07, "electron_affinity_eV": 3.19, "ionisation_energy_hse06_eV": 5.51, "electron_affinity_hse06_eV": 2.92, "gap_at_face_eV": 1.88, "tensile_surface_stress_averaged_over_directions_N_per_m": 0.0, "outer_atoms_move_out_from_slab_middle_A": {"S": 0.08}}, "structure": {"cell": {"a": 13.813, "c": 9.343}, "sites": [["K", "2a", 0, 0, 0], ["K", "8g", 0.2636, 0.2636, 0], ["Zn", "8i", 0.1386, 0, 0.3583], ["Sn", "2c", 0, 0.5, 0.25], ["Sn", "8i", 0.224, 0, 0.7285], ["N", "2d", 0, 0.5, 0.75], ["H", "8i", 0.44, 0, 0.1855], ["S", "2b", 0, 0, 0.5], ["S", "8i", 0.2825, 0, 0.4886], ["S", "8i", 0.3585, 0, 0.9022], ["S", "16j", 0.1363, 0.1428, 0.7872]], "relaxed_in": "r²SCAN+rVV10", "starting_structure": "a measured one from the Crystallography Open Database", "slab": {"atoms": 108, "thickness_A": 20.7, "surface_cell": {"a": 9.34, "b": 13.81, "gamma": 90.0}}}, "ground_state": {"method": "r²SCAN+rVV10", "program": "dft", "energy_above_hull_meV_per_atom": 17, "magnetic_order": "none"}, "notes_on_the_results": {"notes": ["Relaxed in a learned potential, the crystal itself gains a little by distorting, which may have lowered this surface energy by up to 0.02 J/m²."]}, "run_times": {"this_property": ["The learned potential PET-OMat, first guess at the structure, which DFT may not use (36 atoms): 12 s on 4 vCPUs (AMD EPYC).", "The learned potential PET-OMat, screening and relaxations of candidate slabs, 5 runs: from 1.9 min (at most 128 atoms, 1 face) to 15 min (at most 128 atoms, 9 faces) on 16 vCPUs, summing to 39 min.", "r²SCAN+rVV10 single point, 17 runs: from 20 s (36 atoms, 24 k-points) to 6.5 min (108 atoms, 25 k-points, cell with vacuum) on 16 vCPUs, summing to 45 min.", "r²SCAN+rVV10 single point, 2 runs (36 atoms): 74 s (16 k-points) and 87 s (18 k-points) on 4 vCPUs (Intel Xeon).", "r²SCAN+rVV10 single point (180 atoms, 15 k-points, cell with vacuum): 9.2 min on 32 vCPUs (Intel Xeon).", "r²SCAN+rVV10 relaxation in a fixed cell, 5 runs (cell with vacuum): from 66 s (108 atoms, 4 k-points, 7 steps) to 9.0 min (108 atoms, 16 k-points, 14 steps) on 16 vCPUs, summing to 16 min.", "r²SCAN+rVV10 single point with band energies, 3 runs: from 24 s (36 atoms, 3×3×3 k-mesh, bands at 1 k-point) to 7.9 min (108 atoms, 30 k-points, bands at 14 k-points, cell with vacuum) on 16 vCPUs, summing to 14 min.", "HSE06 single point with band energies (36 atoms, 3×3×3 k-mesh, bands at 2 k-points): 81 s on 32 vCPUs (Intel Xeon).", "HSE06 single point (72 atoms, 2 k-points, cell with vacuum): 61 s on 16 vCPUs (AMD EPYC).", "Together these used 36 vCPU-hours.", "These runs were for 5 cuts of its faces together."]}}